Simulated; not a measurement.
{"formula": "CuMgO2", "space_group": "Cmmm", "property": "magnetocrystalline anisotropy and orbital moments", "method": {"name": "r²SCAN with spin–orbit coupling, by second variation with a local stand-in for r²SCAN's exchange–correlation kernel in the spins' response", "program": "dft", "known_error": "On 20 ferromagnetic metals in our tests, given their measured structures and orders, it had the measured easy direction for 15 and the anisotropy constant within a factor of two for 10, but another order can reverse its sign."}, "notes": ["These values belong to the calculated collinear order, which may well not be the real one, and another order would have others.", "The finest k-mesh has 2,048 points, with 99 empty bands and a smearing of 0.1 eV.", "In the calculated order, spins are parallel out to 3.96 Å, and opposed in all of the Cu1–Cu2 pairs at 5.34 Å and in none of the Cu1–Cu1 pairs at 5.46 Å. An element's sites are numbered as they come in the structure. The real crystal's pattern can be another.", "The remaining notes are on the crystal's structure and ground state.", "r²SCAN+U can choose the wrong magnetic order, or give one to a crystal that really has none."], "caution": "The crystal's structure or ground state is in some doubt; see the notes after the results.", "structure": {"cell": {"a": 5.464, "b": 10.672, "c": 2.864}, "sites": [["Cu", "2a", 0, 0, 0], ["Cu", "2b", 0.5, 0, 0], ["Mg", "4f", 0.25, 0.25, 0.5], ["O", "4i", 0, 0.1748, 0], ["O", "4j", 0, 0.3886, 0.5]], "relaxed_in": "r²SCAN+U (U = 3 eV on Cu)", "starting_structure": "a calculated one from the Alexandria database"}, "values": {"anisotropy_constant_MJ_per_m3": null}, "ground_state": {"method": "r²SCAN+U", "program": "dft", "energy_above_hull_meV_per_atom": 156, "magnetic_order": "antiferromagnetic"}, "notes_on_the_results": {"notes": ["None of the figures below is given as a value, since it is an oxide or a halide that comes out as a metal, which is often false and then spoils the anisotropy.", "Spin–orbit coupling is added to the collinear state by second variation. In r²SCAN the spin moments within atomic spheres are Cu1 ±0.21, Cu2 ±0.21, O2 ±0.05 μB. This calculation leaves out the U, so its moments and gap differ from the ground state's.", "The easiest direction comes out as b. Spins along c cost 0.047 meV per magnetic atom more, and along a, the hardest, 0.082. The barrier between the first two is K = 0.181 MJ/m³, to within about 0.002 from the k-points and their smearing.", "Orbital moments within atomic spheres, in second variation, with the spins along b and then along c, and positive where parallel to the atom's spin: Cu1 0.006 and 0.027; Cu2 0.007 and 0.007 μB.", "The remaining notes are on the crystal's structure and ground state.", "Another structure of this formula, one from the Materials Project in space group Cmme, lies 127 meV per atom below the crystal.", "The crystal comes out as a metal with its U, which suits insulators: a U favours moments, and an order of charges or orbitals that would open a gap can be missed."]}, "run_times": {"this_property": ["r²SCAN single point with force-theorem magnetic anisotropy, 2 runs (16 atoms, 256 k-points, spin-polarised): 51 s and 3.4 min (2,048-point k-mesh for the non-self-consistent bands) on 16 vCPUs (Intel Xeon).", "pymatgen, Ewald sums of magnetic dipoles: 1 s on 4 vCPUs (AMD EPYC).", "Together these used 68 vCPU-minutes."]}}